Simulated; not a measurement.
{"property": "binding energies and charge levels of a defect pair", "host": "monoclinic HfO₂", "formula": "HfO2", "space_group": "P2_1/c", "defect": "Si on a site of Hf next to W on a site of Hf", "symbol": "Si_Hf–W_Hf", "method": "The defects' values and the gaps are calculated by DFT, and not measured. The main ones are the hybrid HSE06's, with PBE0's and r²SCAN's beside them where those were obtained. The program is the DFT code, a plane-wave PAW code, at 420 eV, with one mean-value k-point in each supercell. In every functional the cell is held at r²SCAN's lattice, and the host's sites and the distances between them are r²SCAN's. At each charge r²SCAN relaxed many starts in the small cell (sites, bonds made or broken, spins and random moves), and the best of those in the main cell. HSE06 then relaxed the best few at the charges that might be stable, with further starts where a carrier might settle on one atom. PBE0, whose gap is wider, relaxed HSE06's lowest states again. Charged cells have Kumagai and Oba's correction (Phys. Rev. B 89, 195205), by our own code, with the static permittivity. Band edges are the perfect crystal's in the same functional, a hybrid's from a coarse mesh plus r²SCAN's change to a fine one, and they aren't shifted to the measured gap. As a check of the size, r²SCAN's lowest structures were relaxed again in the large cell. There is no spin–orbit coupling, dispersion term or vibrational energy. Each run's spin is collinear and fixed. Open shells with no net spin were tried only on dangling bonds in a covalent crystal, or where some moments had turned over by themselves. Holes on separate anions were mostly tried only with parallel spins, so their net spin is undecided.", "known_error": "Against 60 measured levels of pairs, most of them in Si and none a deep one in an oxide, this method's HSE06 missed by 0.09 eV on average and by at most 0.42, so close levels or spins may be in the wrong order, and 14 of the 60 came out metastable or at or beyond a band's edge. Against 18 measured binding energies HSE06 missed by 0.21 eV on average and by at most 0.74, nearly always binding too strongly. Other functionals' values weren't checked against measurements. Levels in wide-gap oxides and nitrides are probably less sure, since they move with the share of exact exchange. The large cell moved about 95% of r²SCAN's levels and bindings by 0.09 eV or less, though it tends to move a layered host's further. Searching 61 defects again, with three times the random moves, found a lower state in HSE06 for 5 of them, by 0.2 to 0.5 eV, and at 7 of 183 stable charges.", "definitions": "The two parts are nearest neighbours of their kinds of site, and an interstitial lies beside its partner or on an atom beside it. A binding energy is the separate parts' energy less the pair's, so it's positive where they attract. At a fixed charge the parts share it in the cheapest way that their counted states allow, which may leave a hole (h⁺) or an electron (e⁻) to the crystal. At a given Fermi level each has its own stable charge, and electrons come and go at that level. A neutral defect is the lowest of its neutral state and its charged ones with their carriers given to the crystal, at the band's edge or self-trapped. Each charge has the lowest sites, shape and spin that were found for it, so a level may join states on unlike sites. Levels are thermodynamic. Stable charges, structures and unlabelled values are HSE06's. A level at or just beyond an edge is of a localised state, and may lie inside the real gap, above all where HSE06's is too narrow. Another functional's values are for the same charges, from its own valence band, and may lie outside its own gap. They're left out where no such state was obtained in it, or its lowest isn't counted. A state isn't counted if a carrier has over 30% of its weight spread on the far half of the atoms, so shallow, hydrogen-like levels are missing, and such a donor or acceptor shows as charged across the gap. Nor is one in which the host breaks down at an extreme charge, by joining its anions with more holes than the parts bring or by further atoms leaving their sites, though most that have a milder charge's shape do count, as do most pairs with v_O at +2. Such states weren't searched in full. A state's energy is its cell's less the perfect cell's, with its electrons exchanged at the valence band's top and no reservoir for its atoms. Its nearest atoms are in Å from its middle. An atom's moment is the spin in its share of the cell, which can be a neighbour's dangling bond's. A small v is a vacancy.", "notes_with_values_in_HSE06_unless_they_name_another_method": ["Some of these results are doubtful; see the notes after them."], "band_gap_eV": {"HSE06": 5.69, "PBE0": 6.45, "r2SCAN": 4.59}, "binding_energies": {"at_fixed_charge": [{"reaction": "Si_Hf(+1) + W_Hf(+2) → Si_Hf–W_Hf(+3)", "binding_eV": {"HSE06": 0.33, "PBE0": 0.33, "r2SCAN": 0.3, "r2SCAN_in_the_large_cell": 0.28}}, {"reaction": "Si_Hf(0) + W_Hf(+2) → Si_Hf–W_Hf(+2)", "binding_eV": {"HSE06": 0.81, "PBE0": 0.81, "r2SCAN": 0.78, "r2SCAN_in_the_large_cell": 0.75}}, {"reaction": "Si_Hf(0) + W_Hf(+1) → Si_Hf–W_Hf(+1)", "binding_eV": {"HSE06": 0.43, "PBE0": 0.44, "r2SCAN": 0.43, "r2SCAN_in_the_large_cell": 0.42}}, {"reaction": "Si_Hf(0) + W_Hf(0) → Si_Hf–W_Hf(0)", "binding_eV": {"HSE06": 0.05, "PBE0": 0.05, "r2SCAN": 0.06, "r2SCAN_in_the_large_cell": 0.05}}, {"reaction": "Si_Hf(-1) + W_Hf(0) → Si_Hf–W_Hf(-1)", "binding_eV": {"HSE06": 0.03, "PBE0": 0.03, "r2SCAN": 0.04, "r2SCAN_in_the_large_cell": 0.03}}, {"reaction": "Si_Hf(-1) + W_Hf(-1) → Si_Hf–W_Hf(-2)", "binding_eV": {"HSE06": 0.07, "PBE0": 0.03, "r2SCAN": 0.05, "r2SCAN_in_the_large_cell": 0.01}}, {"reaction": "Si_Hf(-2) + W_Hf(-1) → Si_Hf–W_Hf(-3)", "binding_eV": {"HSE06": -0.47, "PBE0": -0.48, "r2SCAN": -0.35, "r2SCAN_in_the_large_cell": -0.34}}, {"reaction": "Si_Hf(-2) + W_Hf(-1) + e⁻ → Si_Hf–W_Hf(-4)", "binding_eV": {"HSE06": -0.43}}], "by_fermi_level_in_HSE06": [{"fermi_level": "the host's own trapped hole's", "reaction": "Si_Hf(+1) + W_Hf(+2) → Si_Hf–W_Hf(+3)", "doubt": "Undecided, since in HSE06 it would move by +0.7 eV with the rearranged states that aren't counted.", "binding_eV": {"HSE06": 0.33}}, {"fermi_level": "mid-gap", "reaction": "Si_Hf(0) + W_Hf(+1) → Si_Hf–W_Hf(+2) + e⁻", "binding_eV": {"HSE06": 0.75}}, {"fermi_level": "the conduction band's bottom", "reaction": "Si_Hf(-2) + W_Hf(-3) → Si_Hf–W_Hf(-4) + e⁻", "binding_eV": {"HSE06": -0.74}}], "between_neutral_defects_in_HSE06": {"binding_eV": {"HSE06": 0.05}, "with_their_carriers_in_the_crystal": []}}, "stable_charges_in_HSE06": [3, 2, 1, 0, -1, -2, -3, -4], "charge_transition_levels": [{"transition": "(+3/+2)", "above_valence_band_eV": {"HSE06": 0.22, "PBE0": 0.59, "r2SCAN": -0.37, "r2SCAN_in_the_large_cell": -0.38}, "below_conduction_band_in_HSE06_eV": 5.47}, {"transition": "(+2/+1)", "above_valence_band_eV": {"HSE06": 3.16, "PBE0": 3.54, "r2SCAN": 2.57, "r2SCAN_in_the_large_cell": 2.55}, "below_conduction_band_in_HSE06_eV": 2.53}, {"transition": "(+1/0)", "above_valence_band_eV": {"HSE06": 3.85, "PBE0": 4.23, "r2SCAN": 3.18, "r2SCAN_in_the_large_cell": 3.18}, "below_conduction_band_in_HSE06_eV": 1.84}, {"transition": "(0/-1)", "above_valence_band_eV": {"HSE06": 4.72, "PBE0": 5.11, "r2SCAN": 3.91, "r2SCAN_in_the_large_cell": 3.94}, "below_conduction_band_in_HSE06_eV": 0.97}, {"transition": "(-1/-2)", "above_valence_band_eV": {"HSE06": 4.88, "PBE0": 5.3, "r2SCAN": 4.2, "r2SCAN_in_the_large_cell": 4.23}, "below_conduction_band_in_HSE06_eV": 0.81}, {"transition": "(-2/-3)", "above_valence_band_eV": {"HSE06": 5.53, "PBE0": 5.9, "r2SCAN": 4.74, "r2SCAN_in_the_large_cell": 4.68}, "below_conduction_band_in_HSE06_eV": 0.16}, {"transition": "(-3/-4)", "above_valence_band_eV": {"HSE06": 5.65, "PBE0": 6.05, "r2SCAN": 4.81, "r2SCAN_in_the_large_cell": 4.88}, "below_conduction_band_in_HSE06_eV": 0.04}], "parts_alone": {"Si_Hf": {"stable_charges_in_HSE06": [1, 0, -1, -2], "charge_transition_levels": [{"transition": "(+1/0)", "above_valence_band_eV": {"HSE06": 0.7, "PBE0": 1.07, "r2SCAN": 0.11, "r2SCAN_in_the_large_cell": 0.09}, "below_conduction_band_in_HSE06_eV": 4.99}, {"transition": "(0/-1)", "above_valence_band_eV": {"HSE06": 4.7, "PBE0": 5.1, "r2SCAN": 3.89, "r2SCAN_in_the_large_cell": 3.93}, "below_conduction_band_in_HSE06_eV": 0.98}, {"transition": "(-1/-2)", "above_valence_band_eV": {"HSE06": 4.99, "PBE0": 5.39, "r2SCAN": 4.33, "r2SCAN_in_the_large_cell": 4.33}, "below_conduction_band_in_HSE06_eV": 0.69}]}, "W_Hf": {"stable_charges_in_HSE06": [2, 1, 0, -1, -3], "charge_transition_levels": [{"transition": "(+2/+1)", "above_valence_band_eV": {"HSE06": 2.79, "PBE0": 3.16, "r2SCAN": 2.22, "r2SCAN_in_the_large_cell": 2.22}, "below_conduction_band_in_HSE06_eV": 2.9}, {"transition": "(+1/0)", "above_valence_band_eV": {"HSE06": 3.46, "PBE0": 3.85, "r2SCAN": 2.8, "r2SCAN_in_the_large_cell": 2.8}, "below_conduction_band_in_HSE06_eV": 2.22}, {"transition": "(0/-1)", "above_valence_band_eV": {"HSE06": 4.91, "PBE0": 5.31, "r2SCAN": 4.21, "r2SCAN_in_the_large_cell": 4.21}, "below_conduction_band_in_HSE06_eV": 0.78}, {"transition": "(-1/-3)", "above_valence_band_eV": {"HSE06": 5.53, "PBE0": 5.93, "r2SCAN": 4.78, "r2SCAN_in_the_large_cell": 4.81}, "below_conduction_band_in_HSE06_eV": 0.15}], "levels_of_metastable_charges_between": [{"transition": "(-2/-3)", "above_valence_band_eV": {"HSE06": 5.29, "PBE0": 5.68, "r2SCAN": 4.73, "r2SCAN_in_the_large_cell": 4.78}, "below_conduction_band_in_HSE06_eV": 0.4}]}}, "states": [{"method": "HSE06", "charge": 3, "stable_for_fermi_levels_eV": [0.0, 0.22], "net_spin_μB": 1, "structure": "One Si lies 0.53 Å from a 7-fold site of Hf, with 4 O at 1.63 to 1.69 Å. One W lies on a 7-fold site of Hf, with 7 O at 1.84 to 2.18 Å. Those two atoms are 3.87 Å apart. Of the host's other atoms, these have drawn apart: Hf–O from 2.24 to 3.07 Å. Its largest moments, in μB, are 0.67 on O and 0.24 on O.", "energy_eV": {"HSE06": 20424.822}, "of_which_Kumagai_Oba_correction_eV": -0.063, "nearest_atoms": ["Si 1.41 -1.32 0.17", "W -1.41 1.32 -0.17", "O 2.62 -2.38 0.42", "O 1.98 0.04 -0.57", "O 0.31 -2.05 -0.86", "O 1.42 -0.77 1.77", "O -0.94 0.03 1.06", "O -2.48 2.68 0.45", "O -2.99 0.28 -0.47", "O 0.10 2.30 -1.07", "O -2.05 1.87 -2.04", "O -0.53 -0.06 -1.55", "O -0.26 2.33 1.38", "O -0.35 -3.00 1.50", "Hf 3.34 -1.79 2.39"], "next_state_found": {"method": "HSE06", "higher_by_eV": {"HSE06": 0.1}, "net_spin_μB": 1, "structure": "One Si lies 0.63 Å from a 7-fold site of Hf, with 5 O at 1.68 to 1.78 Å. One W lies on a 7-fold site of Hf, with 7 O at 1.88 to 2.19 Å. Those two atoms are 4.15 Å apart. Its largest moments, in μB, are 0.65 on O and 0.31 on O."}}, {"method": "HSE06", "charge": 2, "stable_for_fermi_levels_eV": [0.22, 3.16], "net_spin_μB": 0, "structure": "One Si lies 0.52 Å from a 7-fold site of Hf, with 4 O at 1.63 to 1.71 Å. One W lies on a 7-fold site of Hf, with 7 O at 1.84 to 2.21 Å. Those two atoms are 3.84 Å apart.", "energy_eV": {"HSE06": 20425.04}, "of_which_Kumagai_Oba_correction_eV": -0.208, "nearest_atoms": ["Si 1.37 -1.33 0.18", "W -1.37 1.33 -0.18", "O 2.62 -2.33 0.49", "O 1.96 0.03 -0.54", "O 0.34 -2.20 -0.82", "O 1.38 -0.73 1.78", "O -1.00 0.10 1.14", "O -2.47 2.73 0.49", "O -2.99 0.34 -0.45", "O -0.54 0.13 -1.50", "O 0.09 2.44 -1.06", "O -2.17 2.08 -1.98", "O -0.24 2.38 1.40", "O -0.37 -2.90 1.57"], "next_state_found": {"method": "HSE06", "higher_by_eV": {"HSE06": 0.22}, "net_spin_μB": 0, "structure": "One Si lies 0.55 Å from a 7-fold site of Hf, with 5 O at 1.68 to 1.89 Å. One W lies on a 7-fold site of Hf, with 7 O at 1.87 to 2.16 Å. Those two atoms are 4.11 Å apart."}}, {"method": "HSE06", "charge": 1, "stable_for_fermi_levels_eV": [3.16, 3.85], "net_spin_μB": 1, "structure": "One Si lies 0.53 Å from a 7-fold site of Hf, with 4 O at 1.64 to 1.71 Å. One W lies on a 7-fold site of Hf, with 7 O at 1.91 to 2.22 Å. Those two atoms are 3.82 Å apart. Its largest moments, in μB, are 0.73 on W.", "energy_eV": {"HSE06": 20428.199}, "of_which_Kumagai_Oba_correction_eV": -0.189, "nearest_atoms": ["Si 1.36 -1.32 0.18", "W -1.36 1.32 -0.18", "O 2.62 -2.33 0.49", "O 1.96 0.04 -0.55", "O 0.33 -2.22 -0.81", "O 1.38 -0.73 1.78", "O -1.04 0.10 1.24", "O -2.51 2.77 0.55", "O -3.05 0.28 -0.46", "O -0.51 0.11 -1.52", "O -2.17 2.08 -1.96", "O 0.14 2.47 -1.13", "O -0.23 2.39 1.39", "O -0.38 -2.90 1.58"], "next_state_found": {"method": "HSE06", "higher_by_eV": {"HSE06": 0.12}, "net_spin_μB": 1, "structure": "One Si lies 0.69 Å from a 7-fold site of Hf, with 4 O at 1.64 to 1.71 Å. One W lies on a 7-fold site of Hf, with 7 O at 1.93 to 2.25 Å. Those two atoms are 4.18 Å apart. Its largest moments, in μB, are 0.74 on W."}}, {"method": "HSE06", "charge": 0, "stable_for_fermi_levels_eV": [3.85, 4.72], "net_spin_μB": 2, "structure": "One Si lies 0.53 Å from a 7-fold site of Hf, with 4 O at 1.64 to 1.72 Å. One W lies on a 7-fold site of Hf, with 7 O at 2.03 to 2.36 Å. Those two atoms are 3.65 Å apart. Its largest moments, in μB, are 1.50 on W.", "energy_eV": {"HSE06": 20432.047}, "of_which_Kumagai_Oba_correction_eV": 0, "nearest_atoms": ["Si 1.33 1.23 0.17", "W -1.33 -1.23 -0.17", "O 2.61 0.23 0.44", "O 1.92 2.60 -0.56", "O 0.32 0.32 -0.83", "O 1.43 1.81 1.78", "O -2.00 -0.59 -1.97", "O -2.58 0.23 0.48", "O -3.02 -2.35 -0.47", "O -0.43 -0.40 1.48", "O -0.78 -2.81 1.16", "O -0.30 -2.75 -1.40", "O -0.93 2.52 1.27", "O -0.48 2.61 -1.63", "Hf 3.29 0.85 2.40"], "next_state_found": {"method": "HSE06", "higher_by_eV": {"HSE06": 0.04}, "net_spin_μB": 2, "structure": "One Si lies on a 7-fold site of Hf, with 5 O at 1.73 to 1.88 Å. One W lies on a 7-fold site of Hf, with 7 O at 2.03 to 2.23 Å. Those two atoms are 3.49 Å apart. Its largest moments, in μB, are 1.49 on W."}}, {"method": "HSE06", "charge": -1, "stable_for_fermi_levels_eV": [4.72, 4.88], "net_spin_μB": 1, "structure": "One W lies on a 7-fold site of Hf, with 7 O at 2.03 to 2.18 Å. One Si lies 0.60 Å from a 7-fold site of Hf, with 3 O at 1.67 to 1.70 Å. Those two atoms are 4.20 Å apart. Its largest moments, in μB, are 1.47 on W and -0.59 on Si. With opposed moments it may be a broken-symmetry stand-in, in which case the true spin state and the gaps to other spins may differ.", "energy_eV": {"HSE06": 20436.768}, "of_which_Kumagai_Oba_correction_eV": 0.352, "nearest_atoms": ["W 0.09 1.58 1.38", "Si -0.09 -1.58 -1.38", "O -0.72 -2.86 -0.51", "O -1.30 -0.43 -1.47", "O -0.33 -2.11 -2.97", "O -1.63 0.52 1.14", "O 1.14 0.15 0.33", "O -0.68 2.24 -0.42", "O -1.14 3.10 2.12", "O 1.62 2.73 0.42", "O 0.64 0.13 2.85", "O 1.16 2.60 2.98", "O 2.16 -2.66 -2.33", "O 1.65 0.22 -2.47", "O 1.70 -2.59 0.57", "Hf -2.06 -0.98 -3.44"], "next_state_found": {"method": "HSE06", "higher_by_eV": {"HSE06": 0.05}, "net_spin_μB": 1, "structure": "One W lies on a 7-fold site of Hf, with 7 O at 2.04 to 2.19 Å. One Si lies 0.59 Å from a 7-fold site of Hf, with 3 O at 1.67 to 1.70 Å. Those two atoms are 4.01 Å apart. Its largest moments, in μB, are 1.45 on W and -0.59 on Si. With opposed moments it may be a broken-symmetry stand-in, in which case the true spin state and the gaps to other spins may differ."}}, {"method": "HSE06", "charge": -2, "stable_for_fermi_levels_eV": [4.88, 5.53], "net_spin_μB": 2, "structure": "One W lies on a 7-fold site of Hf, with 6 O at 2.02 to 2.23 Å. One Si lies 0.66 Å from a 7-fold site of Hf, with 3 O at 1.66 to 1.69 Å. Those two atoms are 3.66 Å apart. Its largest moments, in μB, are 2.22 on W, -0.59 on Si, 0.12 on O and 0.10 on O. With opposed moments it may be a broken-symmetry stand-in, in which case the true spin state and the gaps to other spins may differ.", "energy_eV": {"HSE06": 20441.644}, "of_which_Kumagai_Oba_correction_eV": 0.84, "nearest_atoms": ["W -1.10 -1.40 0.40", "Si 1.10 1.40 -0.40", "O -0.11 0.27 -0.50", "O 0.52 2.71 0.47", "O 0.92 1.96 -1.99", "O 0.66 -2.40 0.47", "O -0.38 -0.62 2.15", "O -2.23 -2.90 1.40", "O -2.77 -0.20 1.17", "O -1.83 -2.74 -1.24", "O -2.45 -0.13 -1.63", "O 3.44 2.50 -1.36", "O 2.46 -0.30 1.30", "O 2.93 -0.38 -1.51", "O 2.97 2.45 1.53", "Hf -0.82 0.80 -2.47"], "next_state_found": {"method": "HSE06", "higher_by_eV": {"HSE06": 0.06}, "net_spin_μB": 2, "structure": "One W lies on a 7-fold site of Hf, with 7 O at 2.00 to 2.19 Å. One Si lies 0.53 Å from a 7-fold site of Hf, with 3 O at 1.76 to 1.81 Å. Those two atoms are 3.53 Å apart. Its largest moments, in μB, are 1.48 on W."}}, {"method": "HSE06", "charge": -3, "stable_for_fermi_levels_eV": [5.53, 5.65], "net_spin_μB": 1, "structure": "One W lies on a 7-fold site of Hf, with 7 O at 2.01 to 2.22 Å. One Si lies 0.53 Å from a 7-fold site of Hf, with 3 O at 1.77 to 1.80 Å. Those two atoms are 2.95 Å apart. Its largest moments, in μB, are 0.77 on W.", "energy_eV": {"HSE06": 20447.176}, "of_which_Kumagai_Oba_correction_eV": 1.538, "nearest_atoms": ["W 1.06 -0.29 0.99", "Si -1.06 0.29 -0.99", "O -0.32 1.66 -1.83", "O 0.40 -0.76 -0.85", "O -0.70 0.87 0.68", "O -0.28 -1.76 1.75", "O 1.57 1.21 2.47", "O 2.07 -1.30 2.65", "O 2.03 1.33 -0.15", "O 2.69 -1.41 -0.02", "O -3.32 1.43 0.02", "O -2.83 -1.55 0.15", "O -2.34 -1.47 -2.76", "O -2.82 1.36 -2.97"], "next_state_found": {"method": "HSE06", "higher_by_eV": {"HSE06": 0.05}, "net_spin_μB": 1, "structure": "One Si lies 0.51 Å from a 7-fold site of Hf, with 3 O at 1.76 to 1.79 Å. One W lies on a 7-fold site of Hf, with 7 O at 2.06 to 2.23 Å. Those two atoms are 3.32 Å apart. Its largest moments, in μB, are 0.81 on W."}}, {"method": "HSE06", "charge": -4, "stable_for_fermi_levels_eV": [5.65, 5.69], "net_spin_μB": 2, "structure": "One Si lies 0.53 Å from a 7-fold site of Hf, with 3 O at 1.76 to 1.78 Å. One W lies 0.50 Å from a 7-fold site of Hf, with 6 O at 2.02 to 2.41 Å and 1 Hf at 2.85 Å. Those two atoms are 2.89 Å apart. Its largest moments, in μB, are 1.49 on W and 0.10 on O.", "energy_eV": {"HSE06": 20452.822}, "of_which_Kumagai_Oba_correction_eV": 2.389, "nearest_atoms": ["Si -1.01 0.50 -0.90", "W 1.01 -0.50 0.90", "O -0.37 1.96 -1.64", "O 0.51 -0.36 -1.07", "O -0.69 0.95 0.79", "O -0.31 -1.60 1.96", "O 2.82 -1.23 0.14", "O 2.08 -1.15 2.82", "O 2.11 1.45 0.00", "O -3.28 1.59 0.17", "O 1.70 1.47 2.73", "O -2.30 -1.30 -2.62", "O -2.79 1.54 -2.83", "Hf 1.37 -2.21 -1.35", "O -2.79 -1.40 0.31"], "next_state_found": {"method": "HSE06", "higher_by_eV": {"HSE06": 0.11}, "net_spin_μB": 2, "structure": "One Si lies 0.67 Å from a 7-fold site of Hf, with 3 O at 1.64 to 1.67 Å. One W lies 0.71 Å from a 7-fold site of Hf, with 6 O at 1.98 to 2.66 Å and 2 Hf at 2.74 to 2.78 Å. Those two atoms are 3.01 Å apart. Its largest moments, in μB, are 0.84 on W, 0.59 on Si and 0.11 on O."}}, {"method": "HSE06", "charge": -5, "stable_for_fermi_levels_eV": null, "net_spin_μB": 1, "structure": "One Si lies 0.59 Å from a 7-fold site of Hf, with 3 O at 1.73 to 1.77 Å. One W lies 0.72 Å from a 7-fold site of Hf, with 6 O at 1.97 to 2.65 Å and 2 Hf at 2.74 to 2.77 Å. Those two atoms are 3.03 Å apart. Its largest moments, in μB, are 0.81 on W.", "energy_eV": {"HSE06": 20458.662}, "of_which_Kumagai_Oba_correction_eV": 3.448}, {"method": "HSE06", "charge": -6, "stable_for_fermi_levels_eV": null, "net_spin_μB": 0, "structure": "One Si lies 0.62 Å from a 7-fold site of Hf, with 3 O at 1.71 to 1.78 Å. One W lies 0.81 Å from a 7-fold site of Hf, with 4 O at 1.94 to 2.17 Å and 3 Hf at 2.67 to 2.83 Å. Those two atoms are 3.21 Å apart.", "energy_eV": {"HSE06": 20464.964}, "of_which_Kumagai_Oba_correction_eV": 4.61}], "search": {"charges_tried": [-6, -5, -4, -3, -2, -1, 0, 1, 2, 3, 4], "r2SCAN_relaxations_in_the_small_cell": 708, "r2SCAN_relaxations_in_the_main_cell": 95, "HSE06_relaxations": 48}, "host_crystal": {"lattice": "relaxed in r²SCAN", "primitive_cell_Å": ["5.1140 0.0000 -0.0063", "0.0000 5.1815 0.0000", "-0.8642 0.0000 5.2243"], "atoms_Å": ["Hf 0.8923 0.2168 1.5230", "Hf 3.3574 4.9648 3.6950", "Hf 3.7896 2.8075 1.0828", "Hf 0.4602 2.3740 4.1351", "O -0.1845 3.8465 2.7241", "O 4.4343 1.3350 2.4938", "O 4.0022 1.2557 5.1060", "O 0.2476 3.9258 0.1120", "O 1.6318 0.8613 3.4243", "O 2.6180 4.3202 1.7937", "O 2.1859 3.4521 4.4058", "O 2.0639 1.7294 0.8121"], "static_permittivity_in_r2SCAN_xx_yy_zz": [19.8, 18.3, 15.0], "supercells": {"small": {"atoms": 96, "nearest_image_Å": 10.6}, "main": {"atoms": 144, "nearest_image_Å": 12.4, "matrix": [[-1, 2, -1], [1, 2, 1], [2, -1, -1]], "k_point": [0.23, -0.23, -0.208]}, "large": {"atoms": 288, "nearest_image_Å": 15.9}}}, "notes_on_the_results": {"notes_with_values_in_HSE06_unless_they_name_another_method": ["Si_Hf–W_Hf(-3) has more electrons than such parts usually hold, near the conduction band, so some may be the host's own.", "Si_Hf–W_Hf(-6) has a state in which atoms of the host have left their sites, which isn't counted, whether the host or a guest holds the further electrons. It would lie under the more positive charges for a Fermi level above 5.57 eV.", "Si_Hf–W_Hf(+4) has a state in which atoms of the host have joined or left their sites to take the further holes, which isn't counted. It would lie under the less positive charges for a Fermi level below 0.51 eV.", "Si_Hf(-2) has more electrons than such parts usually hold, near the conduction band, so some may be the host's own.", "W_Hf(-3) has more electrons than such parts usually hold, near the conduction band, so some may be the host's own.", "W_Hf(-4) has a state in which atoms of the host have left their sites, which isn't counted, whether the host or a guest holds the further electrons. It would lie under the more positive charges for a Fermi level above 5.49 eV.", "In HSE06 the host traps a hole by itself, 0.10 eV from the band's edge, so a further one that a defect holds no more than 0.05 eV deeper isn't counted."]}, "run_times": ["search of many r²SCAN relaxations, four at a time, in the small cell, 14 runs (96 atoms): 2,007 to 6,555 s each on 16 vCPUs (AMD EPYC).", "r²SCAN relaxation, in the main cell, 97 runs: 79 to 553 s each on 8 vCPUs (AMD EPYC, Intel Xeon).", "HSE06 band edges, in the primitive cell (12 atoms): 17 s on 32 vCPUs (AMD EPYC).", "r²SCAN band edges, in the primitive cell, 2 runs (12 atoms): 8 to 42 s each on 32 vCPUs (AMD EPYC).", "HSE06 relaxation, in the main cell, 49 runs: 7 to 60 s each on one H100.", "r²SCAN relaxation, in the large cell: 94 s on 32 vCPUs (AMD EPYC).", "r²SCAN relaxation, in the large cell, 9 runs: 8 to 17 s each on one H100.", "PBE0 relaxation, in the main cell, 10 runs: 7 to 15 s each on one H100.", "PBE0 band edges, in the primitive cell (12 atoms): 15 s on 32 vCPUs (AMD EPYC)."]}